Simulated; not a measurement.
{"material": "amorphous Sn₅₅Ga₂₅Si₂₀ oxide", "family": "amorphous oxide semiconductors", "design": {"base": "Sn", "second": "Si", "second_percent": 20, "third": "Ga", "third_percent": 25, "fourth": null, "fourth_percent": 0}, "nominal_atomic_percent": {"Ga": 8.7, "O": 65.22, "Si": 6.96, "Sn": 19.13}, "method": "One cell of this glass, which learned potentials quenched from the melt and DFT then relaxed. One cell's values scatter about the glass's. Springs kept the hot anions from pairing. So fast a quench leaves more disorder than a real glass has, and the composition may really crystallise or unmix. VASP then calculated the cells in r²SCAN+rVV10 at one k-point, without spin. A cell counts as relaxed if no force is over 0.15 eV/Å. A learned potential proposes how the ions follow a strain or a field, and directions in which it slides are pinned. That can leave one cell's modulus a fifth too high. The moduli are Voigt's averages, an upper bound. Neighbours are counted within 1.32 times the cation's usual distance to its three nearest anions, and their means are over the cations. The mean bond length averages each kind of bond's median. The formation energy is from the elements' crystals and molecules, whose runs had their own cutoff and k-meshes, with no correction. The electrons' responses are plain r²SCAN's. The spectrum is of independent electrons on a finer mesh, with the empty bands raised by HSE06's shift. Tauc's line is fitted where α is 30,000 to 200,000 per cm, and no gap is given where it ends well below the cells' lowest transitions. The index is at 633 nm, from ε∞ in a finite field, with that spectrum's dispersion.", "check_against_measurements": {"summary": "Against measurements on dense films and bulk glasses of oxides and oxynitrides, this method's mean error, and its root-mean-square error in a change, were: density 1% low and 5% (45 cases); Young's modulus 18% low and 21% (29 cases); index 1% high and 3% (34 cases); dielectric constant κ 3% low and 37% (76 cases); Tauc gap 13% low and 23% (31 cases, and 1 with no value). Over amorphous materials of all sorts, they were 1% high and 2% for 50 bond lengths, and 1% high and 13% for 53 coordination numbers. No formation energy or thermal conductivity was compared.", "properties": {"density": {"bar": "met", "least_change_taken_as_resolved": "12%"}, "Young's modulus": {"bar": "missed, with an error in a change of 21% (23% among films), against a bar of 11% and 64% for predicting no change", "least_change_taken_as_resolved": "26%"}, "refractive index": {"bar": "missed, with an error in a change of 4.1% among films, against a bar of 3.5% and 19% for predicting no change", "least_change_taken_as_resolved": "7%"}, "dielectric constant κ": {"bar": "missed, with an error in a change of 37% (45% among films), against a bar of 15% and 90% for predicting no change", "least_change_taken_as_resolved": "57%"}, "mean bond length": {"bar": "missed, with an error in a change of 2.7% among films, against a bar of 2% and 22% for predicting no change", "least_change_taken_as_resolved": "4%"}, "mean coordination number": {"bar": "missed, with an error in a change of 13% (15% among films), against a bar of 10% and 69% for predicting no change", "least_change_taken_as_resolved": "17%"}}}, "atoms_in_the_cell": {"Ga": 8, "O": 66, "Si": 7, "Sn": 20}, "density_g_per_cm3": 5.476, "youngs_modulus_gpa": 127.58, "mean_coordination": 5.343, "mean_bond_length_angstrom": 1.977, "formation_energy_ev_per_atom": -2.027, "bulk_modulus_gpa": 108.66, "shear_modulus_gpa": 48.907, "failures": [], "structure_from_the_learned_potential": {"cubic_cell_side_angstrom": 10.842, "positions_angstrom": {"Ga": [[0.588, 3.135, 7.691], [6.257, 9.436, 5.403], [2.002, 4.007, 10.083], [2.949, 4.746, 7.281], [10.522, 7.788, 1.876], [10.678, 8.74, 9.52], [8.459, 0.277, 10.814], [0.557, 10.575, 6.931]], "O": [[4.857, 0.8, 1.979], [9.465, 1.79, 10.408], [3.857, 9.257, 2.278], [2.766, 3.455, 5.811], [9.559, 3.139, 7.371], [0.554, 1.18, 8.329], [5.044, 4.404, 5.296], [4.81, 9.85, 10.618], [6.801, 3.402, 0.551], [4.701, 4.474, 8.083], [10.001, 7.586, 0.125], [3.47, 7.08, 0.397], [0.192, 7.063, 8.674], [4.707, 1.802, 10.141], [1.817, 10.372, 3.451], [9.118, 4.48, 0.35], [7.371, 0.188, 9.28], [9.686, 6.927, 6.164], [10.118, 9.627, 7.938], [1.574, 8.111, 1.801], [8.949, 0.769, 6.579], [4.088, 7.813, 8.817], [2.24, 0.178, 0.739], [5.809, 10.121, 3.811], [5.287, 5.745, 10.325], [1.631, 2.394, 0.059], [7.005, 3.288, 8.735], [2.345, 4.902, 2.768], [9.83, 2.674, 4.854], [10.419, 1.069, 2.964], [3.655, 10.59, 7.866], [0.229, 3.522, 2.631], [1.067, 5.167, 0.536], [8.775, 5.433, 8.869], [0.115, 3.991, 9.344], [10.69, 6.099, 2.59], [5.359, 8.059, 6.305], [2.716, 5.567, 9.194], [7.882, 8.289, 8.53], [5.093, 1.931, 7.55], [10.598, 10.161, 5.162], [3.897, 6.805, 3.573], [7.461, 5.491, 2.126], [2.402, 3.068, 8.251], [6.348, 7.839, 1.696], [8.527, 3.04, 2.529], [8.05, 9.003, 5.712], [3.476, 9.358, 5.05], [10.334, 9.344, 2.918], [4.341, 1.56, 4.978], [3.157, 6.538, 6.411], [10.097, 10.204, 10.675], [1.559, 9.408, 9.79], [8.73, 7.634, 2.989], [1.655, 0.876, 6.013], [7.409, 2.79, 5.756], [6.743, 5.655, 6.647], [1.04, 4.937, 6.96], [7.611, 10.596, 1.417], [6.252, 10.383, 7.05], [6.646, 6.971, 4.2], [1.57, 8.788, 7.043], [3.66, 3.91, 0.363], [0.837, 7.573, 4.702], [2.815, 2.036, 2.878], [4.963, 4.243, 2.71]], "Si": [[9.919, 2.597, 3.239], [7.926, 4.112, 1.452], [8.877, 2.285, 6.11], [0.235, 10.611, 3.639], [3.96, 6.514, 9.726], [7.258, 6.983, 2.717], [0.828, 4.932, 2.169]], "Sn": [[3.27, 1.638, 6.786], [8.146, 6.706, 7.478], [2.458, 8.277, 3.633], [3.839, 0.16, 3.664], [0.704, 0.708, 10.263], [3.715, 3.391, 4.048], [3.98, 5.645, 1.784], [3.429, 1.826, 0.954], [5.408, 3.745, 9.977], [2.882, 9.133, 0.443], [0.867, 6.89, 6.698], [10.365, 5.817, 10.131], [5.352, 0.258, 8.893], [8.172, 10.066, 7.588], [6.1, 3.651, 6.889], [3.562, 8.682, 7.074], [5.111, 6.376, 5.259], [5.858, 9.811, 1.672], [9.638, 8.343, 4.662], [8.885, 3.378, 9.382]]}}, "structure_relaxed_by_dft": {"cubic_cell_side_angstrom": 10.826, "positions_angstrom": {"Ga": [[0.586, 3.136, 7.667], [6.244, 9.411, 5.387], [2.001, 4.004, 10.067], [2.946, 4.75, 7.276], [10.497, 7.783, 1.865], [10.671, 8.72, 9.507], [8.452, 0.264, 10.814], [0.562, 10.553, 6.92]], "O": [[4.851, 0.808, 1.976], [9.466, 1.783, 10.402], [3.851, 9.241, 2.269], [2.755, 3.458, 5.803], [9.534, 3.127, 7.363], [0.564, 1.172, 8.314], [5.034, 4.396, 5.284], [4.805, 9.836, 10.593], [6.79, 3.376, 0.55], [4.704, 4.475, 8.079], [9.966, 7.572, 0.115], [3.477, 7.072, 0.396], [0.203, 7.037, 8.656], [4.688, 1.791, 10.121], [1.823, 10.356, 3.447], [9.1, 4.47, 0.353], [7.362, 0.195, 9.277], [9.665, 6.921, 6.157], [10.092, 9.611, 7.932], [1.57, 8.097, 1.788], [8.908, 0.77, 6.571], [4.106, 7.808, 8.798], [2.228, 0.172, 0.737], [5.801, 10.112, 3.797], [5.287, 5.727, 10.332], [1.617, 2.395, 0.073], [6.998, 3.279, 8.722], [2.366, 4.906, 2.756], [9.838, 2.661, 4.851], [10.418, 1.073, 2.944], [3.636, 10.582, 7.86], [0.246, 3.523, 2.629], [1.072, 5.177, 0.533], [8.756, 5.428, 8.857], [0.115, 3.985, 9.328], [10.675, 6.095, 2.595], [5.352, 8.04, 6.309], [2.72, 5.571, 9.174], [7.847, 8.277, 8.532], [5.094, 1.931, 7.535], [10.58, 10.144, 5.158], [3.903, 6.8, 3.571], [7.432, 5.476, 2.126], [2.405, 3.064, 8.251], [6.308, 7.814, 1.689], [8.523, 3.032, 2.532], [8.041, 8.997, 5.702], [3.478, 9.338, 5.049], [10.324, 9.337, 2.908], [4.337, 1.563, 4.973], [3.142, 6.532, 6.399], [10.093, 10.177, 10.683], [1.573, 9.385, 9.755], [8.709, 7.628, 2.972], [1.651, 0.888, 5.991], [7.405, 2.82, 5.722], [6.729, 5.642, 6.636], [1.025, 4.922, 6.931], [7.606, 10.557, 1.438], [6.224, 10.355, 7.054], [6.639, 6.973, 4.201], [1.561, 8.778, 7.033], [3.658, 3.903, 0.37], [0.835, 7.559, 4.695], [2.805, 2.038, 2.879], [4.974, 4.233, 2.707]], "Si": [[9.92, 2.597, 3.234], [7.908, 4.097, 1.457], [8.86, 2.285, 6.092], [0.241, 10.602, 3.635], [3.974, 6.51, 9.708], [7.238, 6.971, 2.708], [0.84, 4.936, 2.167]], "Sn": [[3.262, 1.642, 6.78], [8.124, 6.7, 7.471], [2.453, 8.264, 3.623], [3.838, 0.16, 3.663], [0.686, 0.721, 10.255], [3.705, 3.393, 4.04], [4.012, 5.648, 1.776], [3.415, 1.823, 0.956], [5.401, 3.727, 9.961], [2.875, 9.115, 0.433], [0.862, 6.876, 6.684], [10.346, 5.804, 10.116], [5.34, 0.255, 8.883], [8.152, 10.051, 7.584], [6.094, 3.644, 6.875], [3.555, 8.677, 7.065], [5.102, 6.368, 5.254], [5.838, 9.794, 1.667], [9.619, 8.331, 4.647], [8.872, 3.37, 9.372]]}}, "run_times": ["melt and quench on the learned potential PET-MAD-S 1.6 (with VASP's single points, to correct its pressure), 6 runs (98 to 103 atoms): 2,059 to 5,299 s each on 16 vCPUs (AMD EPYC, Intel Xeon).", "r²SCAN+rVV10 relaxation in VASP, 6 runs (98 to 103 atoms): 627 to 2,013 s each on 16 vCPUs (AMD EPYC).", "r²SCAN response to a field in VASP, 4 runs (98 to 103 atoms): 1,529 to 2,227 s each on 16 vCPUs (AMD EPYC, Intel Xeon).", "r²SCAN+rVV10 force constants in VASP, 4 runs (98 to 103 atoms): 1,193 to 1,569 s each on 16 vCPUs (AMD EPYC, Intel Xeon).", "r²SCAN+rVV10 elastic constants in VASP, 6 runs (98 to 103 atoms): 1,816 to 3,278 s each on 16 vCPUs (AMD EPYC, Intel Xeon).", "HSE06 levels in VASP, 4 runs (98 to 103 atoms): 238 to 311 s each on 16 vCPUs (AMD EPYC, Intel Xeon).", "r²SCAN optical spectrum in VASP, 4 runs (98 to 103 atoms): 1,224 to 1,944 s each on 16 vCPUs (AMD EPYC, Intel Xeon)."]}